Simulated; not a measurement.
{"series": "Wet etching by peracetic acid, as an oxidant, with 3 further water molecules: Ge(SiH₃)–SiH₃, with H or OH on the centre", "what_changes": "the number of OH groups on the centre", "about": "These values are gathered from the members' own records, and the series may have further members that aren't given here. A pair of members is compared in the methods that have both. The methods disagree on it if two put it in opposite orders, each by more than any stated margin, and it's otherwise too close to tell if one is within that margin. Signs are counted likewise. A percentage is null where the mean size is within the margin. Agreement between methods doesn't show that they're right.", "quantities": [{"quantity": "the free-energy barrier at 25 °C, in kJ/mol, as the largest rise from the separate reactants, their complex or an intermediate", "methods_and_checks": ["Each cluster is a free molecule, whose name gives the bond that breaks after a dash, or as atoms 1 and 2 of its SMILES, and one step's rate isn't a film's etch rate. The functionals' values are def2-TZVPD single points by PySCF 2.15.1, in SMD water unless another continuum is named, on B3LYP-D4's structures, which a learned potential proposed, and with B3LYP-D4's vibrations. Any CCSD(T) is Psi4 1.11's DLPNO, with MP2's correction to the basis limit and ωB97M-V's solvation. The separate reactants are the cluster alone, and the etchant with its waters, each at 1 mol/L but for water, which is pure. Every method's barrier is along the path whose top is the lowest found by ωB97M-V, though it may start from a minimum beside that path, and every method's highest free energy is on that same path, which needn't be the lowest by the other methods. These calculations missed their check against measurements. ωB97M-V's barriers are 13 kJ/mol (17%) off on average for molecules in water, and order 49 of 53 clearly different pairs rightly, but its differences are about as far off as the measured ones are large. Against films' etch rates it's 27 kJ/mol (30%) off for Si, Ge and their compounds, and 44 (54%) too low for metals' oxides. It orders only 24 of 35 clear pairs of films rightly, and wrongly makes nitride faster than silica in dilute HF, and Ge slower than Si in H₂O₂.", "In our oxidations by peroxides, ωB97M-V is on average 14 kJ/mol (about 12% of the barrier) above CCSD(T) at 100 highest saddles whose O–O is over 1.7 Å, by up to 49, but on average level with it at 292 shorter ones. So a barrier with a long O–O is probably too high, and its choice between two mechanisms with unlike O–O lengths is unreliable.", "The products' complex is the lowest oxidised form that was found, which may lie further steps beyond the last saddle."], "members": [{"member": "GeH₂(SiH₃)–SiH₃", "note": "Oxidation in one step.", "ωB97M-V": 112.9, "PBE0-D3(BJ)": 98.6, "r²SCAN-D4": 70.9, "LC-ωPBE-D3(BJ)": 129.2, "CCSD(T)": 114.5, "ωB97M-V in C-PCM": 125.3}, {"member": "GeH(SiH₃)(OH)–SiH₃", "note": "Oxidation in several steps.", "ωB97M-V": 76.2, "PBE0-D3(BJ)": 72.5, "LC-ωPBE-D3(BJ)": 94.9, "ωB97M-V in C-PCM": 90.3}, {"member": "Ge(SiH₃)(OH)₂–SiH₃", "note": "Oxidation in several steps.", "ωB97M-V": 74.3, "PBE0-D3(BJ)": 73.5, "r²SCAN-D4": 67.0, "LC-ωPBE-D3(BJ)": 87.8, "ωB97M-V in C-PCM": 79.2}]}, {"quantity": "the path's highest free energy above the separate reactants at 25 °C, in kJ/mol", "methods_and_checks": ["Each cluster is a free molecule, whose name gives the bond that breaks after a dash, or as atoms 1 and 2 of its SMILES, and one step's rate isn't a film's etch rate. The functionals' values are def2-TZVPD single points by PySCF 2.15.1, in SMD water unless another continuum is named, on B3LYP-D4's structures, which a learned potential proposed, and with B3LYP-D4's vibrations. Any CCSD(T) is Psi4 1.11's DLPNO, with MP2's correction to the basis limit and ωB97M-V's solvation. The separate reactants are the cluster alone, and the etchant with its waters, each at 1 mol/L but for water, which is pure. Every method's barrier is along the path whose top is the lowest found by ωB97M-V, though it may start from a minimum beside that path, and every method's highest free energy is on that same path, which needn't be the lowest by the other methods. These calculations missed their check against measurements. ωB97M-V's barriers are 13 kJ/mol (17%) off on average for molecules in water, and order 49 of 53 clearly different pairs rightly, but its differences are about as far off as the measured ones are large. Against films' etch rates it's 27 kJ/mol (30%) off for Si, Ge and their compounds, and 44 (54%) too low for metals' oxides. It orders only 24 of 35 clear pairs of films rightly, and wrongly makes nitride faster than silica in dilute HF, and Ge slower than Si in H₂O₂.", "In our oxidations by peroxides, ωB97M-V is on average 14 kJ/mol (about 12% of the barrier) above CCSD(T) at 100 highest saddles whose O–O is over 1.7 Å, by up to 49, but on average level with it at 292 shorter ones. So a barrier with a long O–O is probably too high, and its choice between two mechanisms with unlike O–O lengths is unreliable.", "The products' complex is the lowest oxidised form that was found, which may lie further steps beyond the last saddle."], "members": [{"member": "GeH₂(SiH₃)–SiH₃", "ωB97M-V": 112.9, "PBE0-D3(BJ)": 98.6, "r²SCAN-D4": 70.9, "LC-ωPBE-D3(BJ)": 129.2, "CCSD(T)": 114.5, "ωB97M-V in C-PCM": 125.3}, {"member": "GeH(SiH₃)(OH)–SiH₃", "ωB97M-V": 76.2, "PBE0-D3(BJ)": 72.5, "LC-ωPBE-D3(BJ)": 94.9, "ωB97M-V in C-PCM": 90.3}, {"member": "Ge(SiH₃)(OH)₂–SiH₃", "ωB97M-V": 74.3, "PBE0-D3(BJ)": 73.5, "r²SCAN-D4": 67.0, "LC-ωPBE-D3(BJ)": 87.8, "ωB97M-V in C-PCM": 79.2}]}, {"quantity": "the free energy of the whole reaction with the neutral reagent, between separate molecules with no explicit water at 25 °C, in kJ/mol", "methods_and_checks": ["Each cluster is a free molecule, whose name gives the bond that breaks after a dash, or as atoms 1 and 2 of its SMILES, and one step's rate isn't a film's etch rate. The functionals' values are def2-TZVPD single points by PySCF 2.15.1, in SMD water unless another continuum is named, on B3LYP-D4's structures, which a learned potential proposed, and with B3LYP-D4's vibrations. Any CCSD(T) is Psi4 1.11's DLPNO, with MP2's correction to the basis limit and ωB97M-V's solvation. The separate reactants are the cluster alone, and the etchant with its waters, each at 1 mol/L but for water, which is pure.", "Against eight measured equilibria, ωB97M-V's net reactions are 28 kJ/mol (109%) too favourable for the four in which HF replaces a borate's OH, and 6 (47%) off on average for the rest."], "members": [{"member": "GeH₂(SiH₃)–SiH₃", "ωB97M-V": -421.8, "PBE0-D3(BJ)": -398.1, "r²SCAN-D4": -401.6, "LC-ωPBE-D3(BJ)": -416.1, "CCSD(T)": -425.1, "ωB97M-V in C-PCM": -417.9}, {"member": "GeH(SiH₃)(OH)–SiH₃", "ωB97M-V": -450.5, "PBE0-D3(BJ)": -426.2, "r²SCAN-D4": -431.3, "LC-ωPBE-D3(BJ)": -445.3, "CCSD(T)": -454.9, "ωB97M-V in C-PCM": -447.9}, {"member": "Ge(SiH₃)(OH)₂–SiH₃", "ωB97M-V": -459.9, "PBE0-D3(BJ)": -435.8, "r²SCAN-D4": -442.7, "LC-ωPBE-D3(BJ)": -454.0, "CCSD(T)": -465.9, "ωB97M-V in C-PCM": -458.5}], "agreement": {"margin": 4.0, "all methods": {"on_each_member's_sign": {"agree": 3, "disagree": 0}, "on_each_pair's_order": {"agree": 3, "disagree": 0}}, "PBE0-D3(BJ) against ωB97M-V": {"on_each_member's_sign": {"agree": 3, "disagree": 0}, "on_each_pair's_order": {"agree": 3, "disagree": 0}, "mean_difference": 24.0, "mean_absolute_difference_as_percent_of_the_mean_size": 5.4, "mean_absolute_difference_in_changes_between_members_as_percent_of_their_mean_size": 1.6}, "r²SCAN-D4 against ωB97M-V": {"on_each_member's_sign": {"agree": 3, "disagree": 0}, "on_each_pair's_order": {"agree": 3, "disagree": 0}, "mean_difference": 18.9, "mean_absolute_difference_as_percent_of_the_mean_size": 4.2, "mean_absolute_difference_in_changes_between_members_as_percent_of_their_mean_size": 7.9}, "LC-ωPBE-D3(BJ) against ωB97M-V": {"on_each_member's_sign": {"agree": 3, "disagree": 0}, "on_each_pair's_order": {"agree": 3, "disagree": 0}, "mean_difference": 5.6, "mean_absolute_difference_as_percent_of_the_mean_size": 1.3, "mean_absolute_difference_in_changes_between_members_as_percent_of_their_mean_size": 1.8}, "CCSD(T) against ωB97M-V": {"on_each_member's_sign": {"agree": 3, "disagree": 0}, "on_each_pair's_order": {"agree": 3, "disagree": 0}, "mean_difference": -4.57, "mean_absolute_difference_as_percent_of_the_mean_size": 1.0, "mean_absolute_difference_in_changes_between_members_as_percent_of_their_mean_size": 7.1}, "ωB97M-V in C-PCM against ωB97M-V": {"on_each_member's_sign": {"agree": 3, "disagree": 0}, "on_each_pair's_order": {"agree": 3, "disagree": 0}, "mean_difference": 2.63, "mean_absolute_difference_as_percent_of_the_mean_size": 0.6, "mean_absolute_difference_in_changes_between_members_as_percent_of_their_mean_size": 6.6}}}]}